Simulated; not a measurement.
{"formula": "Sc6GaS5", "space_group": "C2/m", "property": "electric field gradients and quadrupole couplings", "method": {"name": "r²SCAN", "program": "dft", "known_error": "In our tests on 74 crystals, 83 quadrupole couplings of various elements lay typically 10% from the measured ones, and within 25% four times in five, though small ones can be far off."}, "notes": ["The gradients are for atoms at rest. Vzz is the tensor's principal value of largest size. A coupling is the size of eQVzz/h, for the isotope's tabulated quadrupole moment Q (Stone, IAEA, INDC(NDS)-0833, 2021). A site's number counts its element's sites in the structure's order."], "caution": "Some of these results are doubtful; see the notes after them.", "structure": {"cell": {"a": 6.459, "b": 11.164, "c": 6.45, "beta": 109.46}, "sites": [["Sc", "4i", 0.249, 0, 0.7521], ["Sc", "8j", 0.2513, 0.3338, 0.751], ["Ga", "2a", 0, 0, 0], ["S", "2d", 0, 0.5, 0.5], ["S", "4g", 0, 0.3336, 0], ["S", "4h", 0, 0.1673, 0.5]], "relaxed_in": "r²SCAN", "starting_structure": "a calculated one from the Alexandria database"}, "values": {"sites": {"Sc1": {"Vzz_1e21_V_per_m2": -2.33, "asymmetry": 0.06, "isotope": "45Sc", "quadrupole_coupling_size_MHz": 12.4, "highest_NQR_line_MHz": 2.65}, "Sc2": {"Vzz_1e21_V_per_m2": -2.37, "asymmetry": 0.02, "isotope": "45Sc", "quadrupole_coupling_size_MHz": 12.6, "highest_NQR_line_MHz": 2.7}, "Ga": {"Vzz_1e21_V_per_m2": 0.45, "asymmetry": 0.68, "Vzz_axis": "along b", "isotope": "69Ga", "quadrupole_coupling_size_MHz": 1.86, "highest_NQR_line_MHz": 1.0}, "S1": {"Vzz_1e21_V_per_m2": -0.95, "asymmetry": 0.79, "isotope": "33S", "quadrupole_coupling_size_MHz": 1.59, "highest_NQR_line_MHz": 0.872}, "S2": {"Vzz_1e21_V_per_m2": 0.56, "asymmetry": 0.19, "isotope": "33S", "quadrupole_coupling_size_MHz": 0.94, "highest_NQR_line_MHz": 0.473}, "S3": {"Vzz_1e21_V_per_m2": -0.61, "asymmetry": 0.33, "isotope": "33S", "quadrupole_coupling_size_MHz": 1.02, "highest_NQR_line_MHz": 0.519}}}, "ground_state": {"method": "r²SCAN", "program": "dft", "energy_above_hull_meV_per_atom": 18, "magnetic_order": "none"}, "notes_on_the_results": {"notes": ["At Ga, a coarser mesh of k-points changes the gradient by 23%.", "By Löwdin's projections, Ga's p orbital along the axis of Vzz holds 0.97 electrons, and the two across it 0.97 each on average. These counts move charge from anions to cations, so they compare only between sites with like neighbours, and to about 0.03 electron. In our tests an imbalance of under 0.2 electron followed the gradient poorly.", "At Sc1, Sc2, S1, S2 and S3, a coarser mesh of k-points may change the gradient by up to a quarter, or by 0.04 × 10²¹ V/m² where it is small."]}, "run_times": {"this_property": ["r²SCAN single point with electric field gradients, 2 runs (12 atoms): 10 s (8×8×8 k-mesh) and 27 s (840 k-points) on 16 vCPUs (Intel Xeon).", "r²SCAN single point (12 atoms, 8×8×8 k-mesh): 20 s on 16 vCPUs (Intel Xeon).", "Together these used 15 vCPU-minutes."]}}